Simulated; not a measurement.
{"formula": "La3IrZn3", "space_group": "C2/m", "property": "plasma frequency and Fermi velocity", "method": {"name": "r²SCAN", "program": "The DFT code and BoltzTraP2 26.3.1", "known_error": "In our tests on 28 metals, its plasma frequencies missed the measured ones by 13% in the median and were mostly too high, most of all in the magnets Fe and FeSn, at 1.7 and 2.6 times the measured."}, "notes": ["BoltzTraP2 interpolated the bands from 3727 irreducible k-points. The sums over the Fermi surface are at 300 K, without spin–orbit coupling. The plasma frequency is Drude's, unscreened. All electrons are taken to have one mean free path λ, which isn't calculated. Correlations that make electrons heavier are left out."], "values": {"plasma_frequency_eV": 2.89, "rms_fermi_velocity_1e5_m_per_s": 3.12, "resistivity_times_mean_free_path_1e-16_ohm_m2": 19.3, "lowest_plasma_frequency_eV": 2.28, "highest_plasma_frequency_eV": 3.16, "resistivity_times_mean_free_path_along_best_axis_1e-16_ohm_m2": 16.3, "resistivity_times_mean_free_path_along_worst_axis_1e-16_ohm_m2": 31.1}, "structure": {"cell": {"a": 11.351, "b": 4.034, "c": 15.684, "beta": 106.06}, "sites": [["La", "4i", 0.0181, 0, 0.3894], ["La", "4i", 0.1317, 0, 0.9245], ["La", "4i", 0.2277, 0, 0.2411], ["Ir", "4i", 0.2915, 0, 0.6305], ["Zn", "4i", 0.3192, 0, 0.4647], ["Zn", "4i", 0.4135, 0, 0.9236], ["Zn", "4i", 0.4872, 0, 0.7726]], "relaxed_in": "r²SCAN", "starting_structure": "a calculated one from the Alexandria database"}, "ground_state": {"method": "r²SCAN", "program": "dft", "energy_above_hull_meV_per_atom": 61, "magnetic_order": "none"}, "notes_on_the_results": {"notes": ["The plasma frequency is 3.16 eV along b, 3.15 at 5° from a and 2.28 at 5° from the normal to the ab plane, with a root mean square of 2.89. On their own k-mesh, these sums have 0.81 states per eV and atom at the Fermi level.", "The resistivity times λ is 31.1 × 10⁻¹⁶ Ω m² at 5° from the normal to the ab plane and 16.3 across that direction, with a harmonic mean of 19.3."]}, "run_times": {"this_property": ["r²SCAN single point with band energies, 12 runs (14 atoms, 144 k-points): from 19 s (bands at 64 k-points) to 98 s (bands at 749 k-points) on 16 vCPUs, summing to 12 min.", "BoltzTraP2, band interpolation and Boltzmann transport, 4 runs (14 atoms, 10 bands): from 2 s (64 irreducible k-points) to 9 s (1,498 irreducible k-points) on 4 vCPUs (AMD EPYC), summing to 18 s.", "BoltzTraP2, band interpolation and Boltzmann transport (14 atoms, 10 bands, 3,727 irreducible k-points): 34 s on 32 vCPUs (AMD EPYC).", "Together these used 3.5 vCPU-hours."]}}